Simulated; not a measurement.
{"material": "amorphous Ta₆₅Al₂₇Ti₈ oxide", "nominal_atomic_percent": {"Al": 8.46, "O": 68.65, "Ta": 20.38, "Ti": 2.51}, "how_its_cells_were_made": "The learned potential PET-MAD-S 1.6 cooled 6 melts of about 100 atoms (starting temperature 3800 to 4400 K) at 84 to 98 K/ps, with its pressure corrected to DFT's, to 45% of their starting temperature, and then to 300 K in a few ps. VASP, in r²SCAN+rVV10 without spin, then relaxed each glass's atoms and volume at 0 K. Springs kept the hot anions from pairing. So fast a quench leaves more disorder than a real glass has, and the composition may really crystallise or unmix.", "cell": "Number 3 of 6. One cell's values scatter about the glass's.", "atoms_in_the_cell": {"Al": 8, "O": 68, "Ta": 20, "Ti": 3}, "structure": {"method": "A learned potential's quench, last relaxed in r²SCAN+rVV10 by our DFT code.", "cubic_cell_side_angstrom": 10.74, "positions_angstrom": {"Al": [[5.38, 9.9, 8.45], [9.07, 5.66, 6.19], [8.73, 8.44, 6.86], [1.36, 7.09, 6.23], [2.07, 2.54, 6.48], [7.85, 5.35, 0.22], [9.2, 1.66, 2.16], [8.82, 10.44, 8.64]], "O": [[5.77, 4.77, 5.82], [5.69, 0.05, 9.99], [6.02, 8.23, 8.56], [9.59, 8.49, 8.47], [4.14, 0.31, 2.83], [0.32, 2.82, 6.52], [5.79, 1.52, 4.6], [6.27, 6.23, 0.82], [0.25, 0.69, 10.52], [5.49, 1.59, 1.13], [0.9, 3.66, 3.31], [8.81, 4.27, 7.27], [8.03, 10.36, 4.53], [8.03, 7.0, 6.34], [8.2, 1.43, 8.94], [2.04, 7.59, 4.63], [8.07, 8.04, 1.81], [5.67, 9.56, 5.21], [4.73, 4.06, 3.64], [3.1, 10.14, 0.51], [2.59, 2.23, 4.81], [0.56, 0.4, 4.77], [10.02, 9.26, 5.92], [8.54, 4.86, 4.6], [10.25, 0.42, 7.77], [3.82, 4.68, 10.73], [1.29, 9.09, 9.78], [5.33, 8.42, 0.39], [10.39, 3.0, 9.2], [6.8, 3.29, 2.87], [2.47, 2.49, 9.85], [8.22, 9.79, 10.19], [2.88, 10.14, 4.97], [1.43, 1.1, 1.86], [1.59, 9.6, 2.72], [7.1, 5.83, 9.35], [4.5, 7.17, 5.73], [7.98, 1.09, 1.04], [10.07, 8.4, 3.52], [8.14, 1.75, 6.33], [10.69, 6.19, 6.2], [2.12, 0.93, 7.18], [5.41, 2.59, 9.28], [3.27, 2.55, 2.51], [3.53, 7.06, 9.99], [1.11, 6.56, 9.57], [1.2, 4.44, 0.4], [8.54, 5.01, 1.86], [1.45, 7.51, 1.21], [2.75, 5.64, 2.33], [10.24, 8.97, 0.76], [9.71, 0.0, 2.39], [3.2, 3.64, 7.37], [9.27, 6.4, 10.55], [4.73, 5.37, 8.4], [10.1, 2.92, 1.32], [9.21, 2.54, 3.64], [7.52, 3.59, 10.66], [6.5, 9.84, 2.01], [2.79, 4.95, 5.23], [2.63, 6.58, 7.38], [6.35, 6.45, 3.49], [1.45, 8.7, 7.11], [4.51, 8.31, 2.92], [3.71, 9.34, 8.39], [7.8, 9.9, 7.26], [0.06, 5.96, 3.19], [5.6, 0.45, 7.29]], "Ta": [[4.92, 10.34, 0.95], [0.86, 10.45, 6.61], [9.76, 4.26, 3.02], [0.66, 2.58, 10.64], [1.19, 10.09, 0.83], [6.81, 0.44, 5.87], [2.67, 4.14, 3.5], [4.09, 5.51, 6.55], [5.18, 2.23, 2.97], [4.15, 8.74, 4.7], [6.26, 7.75, 2.03], [6.96, 1.92, 10.32], [9.47, 2.59, 7.46], [2.32, 5.91, 0.38], [0.92, 7.58, 3.08], [5.61, 6.82, 9.65], [10.38, 7.71, 10.01], [6.61, 4.76, 4.14], [3.89, 3.57, 9.21], [2.34, 0.75, 3.52]], "Ti": [[2.52, 8.14, 8.73], [8.42, 9.81, 1.2], [9.74, 10.05, 4.22]]}}, "density": {"method": "The volume that VASP's r²SCAN+rVV10 gave after the learned potential's quench.", "known_error": "It was 4% from the measured density (root mean square) in 45 oxide glasses and dense films.", "g_per_cm3": 6.79}, "thermal_conductivity": {"method": "Calculated by the harmonic theory of Allen and Feldman, in r²SCAN+rVV10 without spin, by our plane-wave PAW DFT code. That relaxed the cell's atoms again at its volume, to 0.003 eV/Å, and found its force constants by perturbation theory, at 500 eV and Γ. They were interpolated to 4×4×4 wavevectors, with the long-ranged forces of the Born charges. A mode's diffusivity sums its couplings to the others by the heat flux, and we gave that sum's delta function a Gaussian's standard deviation of 1.2 meV, which is four spacings of the lower half of the modes. The modes have Bose–Einstein statistics, and the structure is frozen at every temperature. Anharmonicity, the long free paths of sound waves, any electrons' heat and a film's interfaces are left out.", "known_error": "It usually reads low, and it failed its check on films. For about 55 bulk oxide glasses at room temperature, it gave a median 0.8 of the measured value, and 0.65 to 1.1 for eight in ten. About a quarter of those were measured as diffusivities, which we multiplied by our own heat capacities. For 19 oxide and nitride films the median was 0.8 too, but that range was 0.5 to 1.6, and it predicted the changes between one laboratory's films no better than assuming none. In–Zn and In–Ga–Zn oxides read 0.45 to 0.75, and no oxide of Hf or Zr could be checked. Other temperatures are nearly unchecked, and the cold values can be much lower still, as Si₃N₄'s was at 100 K.", "cautions": ["Some of these results are doubtful; see the notes after them."], "at_300_k_w_per_m_k": 0.777, "along_x_y_and_z_at_300_k_w_per_m_k": [0.799, 0.807, 0.724], "by_temperature_w_per_m_k": {"100 K": 0.377, "150 K": 0.523, "200 K": 0.632, "250 K": 0.715, "300 K": 0.777, "400 K": 0.859, "500 K": 0.907, "600 K": 0.937}, "notes_on_the_results": {"cautions": ["In this cell, some interpolated modes away from Γ are imaginary, and are left out."]}}, "dielectric_response": {"method": "Perturbation theory in r²SCAN+rVV10 by our DFT code, on a shifted 2×2×2 mesh, with the ions' part from the harmonic modes at Γ. One soft mode can dominate that part in a cell.", "known_error": "These weren't themselves checked against measurements. In 356 oxide cells both constants were a median 2% above those of a method in VASP, whose static constant erred by about 25% against measured oxides. That one was 1.6 to 1.8 times too high for five of nine films with much La or Zr, and only 0.4 to 0.6 of the four highest measured constants, those of Nb₂O₅, SrTa₂O₆, LaLuO₃ and a bismuth borate.", "electronic_dielectric_constant": 4.18, "static_dielectric_constant": 15.6, "mean_born_charges_e": {"Al": 3.23, "O": -2.32, "Ta": 5.9, "Ti": 4.68}}, "run_times": ["r²SCAN+rVV10 relaxation, perturbation theory with a field and Allen–Feldman sums in our DFT code (99 atoms): 435 s on 16 vCPUs (AMD EPYC)."]}